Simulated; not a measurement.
{"title": "Diffusion of Ag through IrSi, by Ir vacancies", "series": ["Ag in silicides, on a metal's site", "Guests in IrSi, on the Ir site"], "method": "Plane-wave PAW DFT in our DFT code, in a neutral periodic cell of the ideal crystal, of fixed size, at 0 K, with no zero-point energy or spin–orbit coupling. The learned potential PET-OMat-S 1.0 proposed starting structures, and gives none of the values. r²SCAN relaxed them with quicker settings: a 2×2×2 k-mesh, a smearing of 0.2 eV, coarser grids, larger cores for a host's late metals, and plane waves that fade out around 390 eV. r²SCAN's energies are single points at those structures, on a 6×6×5 mesh (interpolated from a coarser one) with that cutoff at 570 eV and a search for lower electronic and magnetic states, and are extrapolated from a smearing of 0.1 eV to none. PBEsol, RPBE and optB86b-vdW gave single points on the coarse mesh, with spin only where r²SCAN has moments and with those structures stretched to each one's own lattice, and take r²SCAN's correction for the mesh.", "search": "The potential found 14 forms and tried 70 paths between them. r²SCAN then made 20 relaxations, screened the saddles that could matter by single points, and made 23 climbing-image elastic bands, from bent starts. No saddle's vibrations were calculated. The search allows one vacancy, within 5.1 Å of the guest, and at most one host atom on a wrong site, so it leaves out clusters of vacancies. This is diffusion through the perfect lattice, while in a real film grain boundaries are often much faster.", "definitions": "The migration barrier is the highest saddle of the lowest path found on which the guest can travel without end, over the defect's lowest form. The pair has to travel as a whole, so the vacancy must also get round the guest, or leave it and come back. A binding energy is positive where the two attract. The activation energies are the highest saddle over the lone guest on its site, with and without the cost of making the vacancy, and hold at low temperature while few guests are paired. But where a vacancy costs less than the binding energy, most guests on these sites are paired in equilibrium, so the one with equilibrium vacancies counts from the pair, and equals the migration barrier. Clusters aren't allowed for. A guest that prefers another sort of site has to pay that difference too. A removed host atom goes to a reservoir at either of two limits. Each is where the host meets that pure element (face-centred cubic Ir; diamond-cubic Si) or, if that comes first, where the other element's vacancies cost nothing. Each method has its own limits, which are named as in r²SCAN. These are outer bounds, which ignore antisites, the host's other compounds and any that the guest would form. A relaxation volume is by how much the defect would swell the crystal at a fixed shape (which the bulk modulus also assumes), and directions are on the conventional cell's three axes.", "known_errors": "Against measurements, the main method's activation energies with equilibrium vacancies, taken at a pure element's chemical potential or midway between the two and not at these records' narrower limits, were 51% off on average (2.25 eV, and at worst 101% too high, for Mo in MoSi₂) for 10 cases in TiC, ZrC, NbC, NiAl, MoSi₂, TiSi₂, CoSi₂ and TiN, and 9 were too high. That misses our mark for the values. The other functionals erred alike. The cell's size and the search's limits explain a part. The rest, which wasn't tested, is probably that real samples are off stoichiometry, and diffuse by clusters of defects or along boundaries. So diffusion in a real film may be many decades faster. The barrier wasn't checked apart from the other terms. In tests, a final mesh 1.6 times as dense moved 9 barriers by 0.01 eV on average (0.4% of their size, and 0.03 eV at most), and 21 vacancies' formation energies by 0.03 eV on average (1.4% of their size, and 0.13 eV at most). Cells of twice the size moved 14 barriers by 0.09 eV on average (3.0% of their size, and 0.39 eV at most), and 12 vacancies' formation energies by 0.07 eV on average (2.3% of their size, and 0.29 eV at most). VASP in our DFT code's place moved 7 barriers by 0.01 eV on average (0.3% of their size, and 0.02 eV at most), and 4 vacancies' formation energies by 0.01 eV on average (0.3% of their size, and 0.02 eV at most). The search can miss a lower path or form. Of 53 routes that a test searched again, twice as hard and with other potentials, 4 ended with a saddle or a resting form over 0.1 eV lower, and 2 with one that much higher, by up to 23% of the barrier. Binding energies are less sure in proportion. The denser mesh moved 7 of them by 0.03 eV on average (9% of their size, and 0.06 eV at most), and the larger cells moved 10 by 0.04 eV (10%, and 0.14 eV at most).", "doubts": ["Some of these results are doubtful; see the notes after them."], "host": {"name": "IrSi", "structure": "MnP type", "space_group": "Pnma (62)", "r²SCAN lattice constants, Å": [5.54, 3.259, 6.265], "r²SCAN bulk modulus, GPa": 242, "supercell": "96 sites, at least 11.61 Å from their images", "formation energy, eV per atom": {"r²SCAN": -0.73, "PBEsol": -0.73, "RPBE": -0.66, "optB86b-vdW": -0.65}, "r²SCAN mean Bader charges, e": {"Ir": -1.32, "Si": 1.32}, "r²SCAN chemical potentials, in eV from the pure elements'": {"Ir-rich": {"Ir": 0.0, "Si": -1.46}, "Si-rich": {"Ir": -1.46, "Si": 0.0}}}, "values": {"migration barrier, eV": {"r²SCAN": 3.29, "PBEsol": 3.16, "RPBE": 2.91, "optB86b-vdW": 2.94}, "vacancy's formation energy, eV": {"against pure Ir": {"r²SCAN": 1.83, "PBEsol": 1.8, "RPBE": 1.65, "optB86b-vdW": 1.65}, "Ir-rich": {"r²SCAN": 1.83, "PBEsol": 1.8, "RPBE": 1.65, "optB86b-vdW": 1.65}, "Si-rich": {"r²SCAN": 0.37, "PBEsol": 0.34, "RPBE": 0.32, "optB86b-vdW": 0.36}}, "activation energy with equilibrium vacancies, eV": {"Ir-rich": {"r²SCAN": 5.06, "PBEsol": 4.89, "RPBE": 4.52, "optB86b-vdW": 4.54}, "Si-rich": {"r²SCAN": 3.59, "PBEsol": 3.44, "RPBE": 3.19, "optB86b-vdW": 3.25}}, "binding energy of the lowest pair, eV": {"r²SCAN": 0.06, "PBEsol": 0.06, "RPBE": 0.04, "optB86b-vdW": 0.05}, "activation energy at a fixed concentration of vacancies, eV": {"r²SCAN": 3.23, "PBEsol": 3.1, "RPBE": 2.87, "optB86b-vdW": 2.89}, "r²SCAN binding energy of a pair 4.5 Å apart, eV": 0.02, "the path's highest hop that moves the guest": {"in which": "the guest moves 3.13 Å", "its top over the lowest pair, eV": {"r²SCAN": 2.52, "PBEsol": 2.52, "RPBE": 2.27, "optB86b-vdW": 2.41}}, "directions": "That barrier is for travel along [0 1 0] or any equivalent. A vacancy that goes further than 5.1 Å from the guest wasn't tried, and might open more directions at that barrier.", "migration barrier within the (0 0 1) plane or any equivalent (an upper bound), eV": {"r²SCAN": 3.51, "PBEsol": 3.55, "RPBE": 3.11, "optB86b-vdW": 3.19}, "migration barrier in all three dimensions (an upper bound), eV": {"r²SCAN": 3.53, "PBEsol": 3.59, "RPBE": 3.14, "optB86b-vdW": 3.19}, "agreement": "r²SCAN, PBEsol, RPBE and optB86b-vdW put the migration barrier from 2.91 to 3.29 eV, a spread of 12% of r²SCAN's value."}, "rates": {"about": "Each is log₁₀ of a rate in s⁻¹, as ν exp(−E/kT) with that functional's energy. ν is 3.4 THz, the frequency in a sine-shaped well of the limiting hop's r²SCAN height, length and mass. That leaves out the entropy and the number of equivalent hops, which can add two or more decades, and an error of 0.1 eV is 0.75 decades at 400 °C.", "one pair's passages over the highest saddle": {"100 °C": {"r²SCAN": -31.9, "PBEsol": -30.2, "RPBE": -26.8, "optB86b-vdW": -27.1}, "400 °C": {"r²SCAN": -12.1, "PBEsol": -11.1, "RPBE": -9.3, "optB86b-vdW": -9.5}, "800 °C": {"r²SCAN": -2.9, "PBEsol": -2.3, "RPBE": -1.2, "optB86b-vdW": -1.3}}}, "the lowest form, in r²SCAN": {"form": "The guest is on a site of Ir, 0.09 Å from its centre. Empty site: Ir (4.3 Å from the guest).", "guest's nearest atoms' distances, Å": {"Si": [2.53, 2.53, 2.59, 2.61, 2.62, 2.69], "Ir": [2.79, 2.8, 2.91, 3.0]}, "guest's Bader charge, e": -0.11, "guest's Bader volume, Å³": 15.4, "guest's moment, μB": 0.0, "relaxation volume, Å³": 0.0, "atoms around the guest (x y z from it, Å)": "Si -1.86 -0.03 -1.71; Si -1.04 -1.70 1.56; Si -1.17 1.78 1.48; Si 1.83 1.68 -0.81; Si 1.82 -1.70 -0.81; Si 1.10 0.04 2.46; Ir 2.71 -0.01 0.65; Ir -2.72 0.00 0.67; Ir 0.02 1.54 -2.47; Ir 0.00 -1.70 -2.47; Ir 0.01 -3.29 0.10; Ir -0.06 3.30 0.08"}, "the highest saddle, in r²SCAN": {"on a hop in which": "an atom of Ir moves 2.64 Å", "guest's nearest atoms' distances, Å": {"Si": [2.54, 2.54, 2.54, 2.59, 2.63, 2.64], "Ir": [2.76, 2.83, 2.93, 2.95, 3.21]}, "guest's Bader charge, e": -0.15, "guest's Bader volume, Å³": 15.4, "guest's moment, μB": 0.0, "relaxation volume, Å³": 1.3, "atoms around the guest (x y z from it, Å)": "Si 1.82 -1.55 -0.88; Si -1.13 1.67 1.54; Si -1.88 -0.05 -1.72; Si -0.82 -1.92 1.54; Si 1.82 1.70 -0.87; Si 1.14 0.11 2.39; Ir -2.67 -0.19 0.66; Ir 2.76 0.08 0.64; Ir 0.01 -1.55 -2.49; Ir -0.01 1.62 -2.47; Ir 0.00 3.21 0.12; Ir 1.44 -3.08 0.81"}, "path": {"about": "Energies here are r²SCAN's with the quicker settings, over form A, which is the lowest with the final ones. These hops can be repeated without end, and each round advances the guest by 3.26 Å along [0 1 0] on average.", "forms": {"A": {"energy, eV": 0.0, "form": "The guest is on a site of Ir, 0.09 Å from its centre. Empty site: Ir (4.3 Å from the guest)."}, "B": {"energy, eV": 0.4, "form": "The guest is on a site of Ir, 0.12 Å from its centre. Empty site: Ir (3.2 Å from the guest)."}, "C": {"energy, eV": 0.06, "form": "The guest is on a site of Ir, 0.13 Å from its centre. Empty site: Ir (4.4 Å from the guest)."}, "D": {"energy, eV": 0.0, "form": "The guest is on a site of Ir, 0.12 Å from its centre. Empty site: Ir (4.6 Å from the guest)."}, "E": {"energy, eV": 0.16, "form": "The guest is on a site of Ir, 0.05 Å from its centre. Empty site: Ir (4.1 Å from the guest)."}, "F": {"energy, eV": 0.04, "form": "The guest is on a site of Ir, 0.11 Å from its centre. Empty site: Ir (4.5 Å from the guest)."}, "G": {"energy, eV": 2.45, "form": "The guest is on a site of Ir, 0.05 Å from its centre. Empty or shared sites: Ir (4.5 Å from the guest), Ir (4.5 Å from the guest). An atom of Ir (5.4 Å from the guest) lies off the sites, 2.24 Å from an atom of Si."}}, "hops": [{"from": "A", "to": "B", "in which": "an atom of Ir moves 2.66 Å", "top, eV": 3.11}, {"from": "B", "to": "C", "in which": "an atom of Ir moves 2.64 Å", "top, eV": 3.25}, {"from": "C", "to": "D", "in which": "an atom of Ir moves 2.89 Å", "top, eV": 3.11}, {"from": "D", "to": "E", "in which": "an atom of Ir moves 2.65 Å", "top, eV": 2.84}, {"from": "E", "to": "F", "in which": "an atom of Ir moves 2.67 Å", "top, eV": 2.99}, {"from": "F", "to": "G", "in which": "an atom of Ir moves 2.04 Å", "top, eV": 2.79}, {"from": "G", "to": "F", "in which": "an atom of Ir moves 2.04 Å", "top, eV": 2.79}, {"from": "F", "to": "E", "in which": "an atom of Ir moves 2.67 Å", "top, eV": 2.99}, {"from": "E", "to": "D", "in which": "an atom of Ir moves 2.65 Å", "top, eV": 2.84}, {"from": "D", "to": "C", "in which": "an atom of Ir moves 2.89 Å", "top, eV": 3.11}, {"from": "C", "to": "B", "in which": "an atom of Ir moves 2.64 Å", "top, eV": 3.25}, {"from": "B", "to": "B", "in which": "the guest moves 3.13 Å", "top, eV": 2.52}, {"from": "B", "to": "A", "in which": "an atom of Ir moves 2.66 Å", "top, eV": 3.11}]}, "notes_on_the_results": {"doubts": ["A host atom's hop limits the path, and atoms can take wrong sites well under its top. Cycles with two host atoms on wrong sites weren't tried, so the barrier is an upper bound."]}, "run_times": ["r²SCAN relaxation of the perfect supercell, in our DFT code (96 atoms): 40 s on 16 vCPUs (AMD EPYC).", "r²SCAN single points at the full cutoff, on the fine mesh with a search for lower electronic states, and on the coarse mesh, in our DFT code, 14 runs (95 to 96 atoms): 30 to 40 s each on one H100.", "single points in PBEsol, RPBE, optB86b-vdW, in our DFT code, 4 runs (95 to 96 atoms): 10 to 51 s each on one H100.", "relaxations of a reference crystal or molecule in each functional, in our DFT code, 8 runs (1 to 8 atoms): 8 to 105 s each on 8 vCPUs (AMD EPYC, Intel Xeon).", "a search for forms and paths with the learned potential PET-OMat-S 1.0, which only proposes structures (95 atoms): 672 s on 8 vCPUs (AMD EPYC).", "a stretch of the search for the lowest path, which is many r²SCAN relaxations and elastic bands, in our DFT code (95 atoms): 484 s on one H100.", "a search for single sites' forms with the learned potential PET-OMat-S 1.0, which only proposes structures, 2 runs (95 to 96 atoms): 38 to 237 s each on 4 vCPUs (Intel Xeon).", "r²SCAN relaxations of one site, in our DFT code, 2 runs (95 to 96 atoms): 61 to 84 s each on 8 vCPUs (AMD EPYC, Intel Xeon)."]}